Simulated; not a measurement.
{"formula": "CH6MnN10", "space_group": "P2_1/c", "property": "altermagnetism and spin splitting", "method": {"name": "r²SCAN+rVV10", "program": "dft", "known_error": "Its classing of a given order agreed with a second analysis for all 137 antiferromagnets in our tests, so it is as sure as the calculated order and structure."}, "notes": ["The remaining notes are on the crystal's structure and ground state.", "r²SCAN makes azides too stable beside N₂. So an azide can seem stable though the real one would release energy by giving off N₂.", "Without a U, the gap in r²SCAN+rVV10 of a compound with moments on an open d shell can be several times too narrow.", "r²SCAN+rVV10 can choose the wrong magnetic order, or give one to a crystal that really has none."], "caution": "The crystal's structure or ground state is in some doubt; see the notes after the results.", "values": {"is_altermagnet": false, "largest_spin_moment_within_a_sphere_μB": 4.03, "best_other_order_less_best_altermagnet_meV_per_magnetic_atom": -48}, "structure": {"cell": {"a": 6.05, "b": 6.921, "c": 18.27, "beta": 101.86}, "sites": [["Mn", "4e", 0.1329, 0.2441, 0.3829], ["C", "4e", 0.3978, 0.2107, 0.666], ["N", "2a", 0, 0, 0], ["N", "2c", 0, 0, 0.5], ["N", "4e", 0.034, 0.5363, 0.2665], ["N", "4e", 0.0722, -0.0098, 0.4452], ["N", "4e", 0.1102, 0.0665, 0.2852], ["N", "4e", 0.1554, 0.0824, 0.9857], ["N", "4e", 0.1752, 0.5003, 0.3196], ["N", "4e", 0.2292, 0.6941, 0.6448], ["N", "4e", 0.3686, 0.7503, 0.6142], ["N", "4e", 0.4951, 0.7331, 0.9], ["N", "4e", 0.491, 0.1937, 0.4167], ["H", "4e", 0.2366, 0.1371, 0.6484], ["H", "4e", 0.3485, 0.6875, 0.3841], ["H", "4e", 0.3714, 0.1465, 0.1873], ["H", "4e", 0.4574, 0.6003, 0.9194], ["H", "4e", 0.3984, 0.195, 0.0572], ["H", "4e", 0.5112, 0.1275, 0.7084]], "relaxed_in": "r²SCAN+rVV10", "starting_structure": "a measured one from the Crystallography Open Database"}, "ground_state": {"method": "r²SCAN+rVV10", "program": "dft", "energy_above_hull_meV_per_atom": 297, "magnetic_order": "antiferromagnetic"}, "notes_on_the_results": {"notes": ["In the calculated order, spins are opposed in all of the Mn–Mn pairs at 5.92 Å and in all at 6.02 Å. The real crystal's pattern can be another.", "It isn't an altermagnet, since a translation takes one spin's atoms to the other's, which makes the two spins' bands the same at every k-point. Of the orders that were searched, the best altermagnet lies 48 meV per Mn higher. That compares the best order of each sort on the structure and k-points of the search's rougher runs, and so leaves out what each gains by relaxing.", "The remaining notes are on the crystal's structure and ground state.", "Its volume ends 7% smaller than in the measured structure from which it began."]}}